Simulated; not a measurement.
{"formula": "SmScO3", "space_group": "Pnma", "property": "the gap and the moments in a hybrid functional", "method": {"name": "a hybrid functional, starting from the crystal as relaxed in r²SCAN", "program": "dft", "settings": {"hybrid": "B3LYP"}, "run_in": "B3LYP", "as_run": ["The DFT code calculated the crystal as relaxed in r²SCAN, with no atom moved, in B3LYP, which has 20% exact exchange at every range, with parameters fitted to molecules."], "in_general": "Bands and any moments are made self-consistent in the hybrid from the ground state's magnetic order, with atoms held and without spin–orbit coupling. The less a crystal screens, the more exact exchange it needs. In our tests against 125 nonmagnetic solids' measured gaps, HSE06 was mostly nearer where PBE0 gave under 5 eV, which averaged 0.5 too wide. PBE0 was nearer above. Beyond 6.5 eV both fell short. The DFT code gives the levels and the moments, and our own scripts find the band edges among them.", "caveats": ["The 4f electrons of Sm are held in the core, so these bands lack their levels, some of which may really lie inside a gap.", "Our PAW files hold the 4f electrons of Sm in the core, as those of a trivalent ion, so its 4f moments and levels are left out unless a method treats that shell by name."]}, "notes": ["The DFT code calculated the crystal as relaxed in r²SCAN, with no atom moved, in B3LYP, which has 20% exact exchange at every range, with parameters fitted to molecules.", "The 4f electrons of Sm are held in the core, so these bands lack their levels, some of which may really lie inside a gap."], "structure": {"cell": {"a": 5.774, "b": 7.966, "c": 5.513}, "sites": [["Sm", "4c", 0.0603, 0.25, 0.4825], ["Sc", "4a", 0, 0, 0], ["O", "4c", 0.4542, 0.25, 0.6167], ["O", "8d", 0.1971, 0.5612, 0.6952]], "relaxed_in": "r²SCAN", "starting_structure": "a measured one from the Crystallography Open Database"}, "values": {"band_gap_by_B3LYP_in_eV": 6.5}, "notes_on_the_results": {"notes": ["Band gap (B3LYP): 6.50 eV, direct, at Γ. r²SCAN's own gap is 4.99 eV, and direct."]}, "run_times": {"this_calculation": ["B3LYP single point with band energies (20 atoms, 24 k-points, bands at 4 k-points): 69 s on 16 vCPUs (AMD EPYC)."]}}